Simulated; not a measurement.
{"series": "The Ga–Ir system: Hall coefficients", "what_changes": "the structure, and the share of Ir where the formulas differ", "about": "These values are gathered from the members' own records, and the series may have further members that aren't given here. A pair of members is compared in the methods that have both. The methods disagree on it if two put it in opposite orders, each by more than any stated margin, and it's otherwise too close to tell if one is within that margin. Signs are counted likewise. A percentage is null where the mean size is within the margin. Agreement between methods doesn't show that they're right.", "quantities": [{"quantity": "the mean weak-field Hall coefficient at 295 K, for equal mean free paths, in 1e-10 m³/C", "methods_and_checks": ["Plane-wave PAW DFT, on perfect crystals at zero pressure, some of which may really be disordered, or stable only at another pressure or temperature. The main method is r²SCAN. Every method takes the main one's 0 K lattice. The transport is semiclassical, and the scattering isn't calculated: all states are assumed to have equal paths. The mean is a third of the Hall tensor's trace, and is negative for electrons. Our Hall coefficients missed their lab check, which was fixed beforehand for equal paths. In 15 nonmagnetic compounds at room temperature, two of them silicides and none an aluminide, the main method's differed from the measured ones by a median 59%, with one sign wrong, and 5 of 14 elements' signs were wrong too. For equal times the compounds' differed by 57%, with no sign wrong. With the phonons' own scattering they differed by 39%, with no sign wrong, in the 14 that gave a value. Most of the measurements are of films or were read off figures, and three doubtful ones were left out. Other studies of three of our worst misses, which we looked for only afterwards, differ from those used by up to tenfold and lie nearer to ours, so these figures may overstate our errors up to twofold."], "members": [{"member": "IrGa2 (Cmcm)", "note": "In HSE06 the program warned of a possible lower state, with a gap or unpaired spins, though true metals can get that warning too. None was searched for. The mean Hall coefficient's sign depends on the scattering: r²SCAN's for equal paths is the opposite of that for equal times, and so may be wrong. In r²SCAN its ρλ differs 6.4-fold between directions, so a polycrystal's Hall coefficient can lie far from this mean.", "r²SCAN": 0.319, "PBEsol": 0.044, "LAK": 0.409, "HSE06": -0.106, "r²SCAN with spin–orbit coupling": 0.216}, {"member": "IrGa (Pm-3m)", "note": "The mean Hall coefficient's sign depends on the scattering: r²SCAN's for equal paths is the opposite of that for equal times and the phonons' own scattering in r²SCAN, PBEsol and RPBE, and so may be wrong. In r²SCAN its bands' parts of the mean Hall coefficient for equal paths nearly cancel, so unequal scattering could change even its sign.", "r²SCAN": -1.03, "PBEsol": -1.98, "LAK": -1.98, "HSE06": -0.05, "r²SCAN with spin–orbit coupling": -1.92}], "agreement": {"margin": 0.05, "all methods": {"on_each_member's_sign": {"agree": 0, "disagree": 1, "too_close_to_tell": 1}, "on_each_pair's_order": {"agree": 0, "disagree": 1}}, "PBEsol against r²SCAN": {"on_each_member's_sign": {"agree": 1, "disagree": 0, "too_close_to_tell": 1}, "on_each_pair's_order": {"agree": 1, "disagree": 0}, "mean_difference": -0.613, "mean_absolute_difference_as_percent_of_the_mean_size": 90.8, "mean_absolute_difference_in_changes_between_members_as_percent_of_their_mean_size": 50.0}, "LAK against r²SCAN": {"on_each_member's_sign": {"agree": 2, "disagree": 0}, "on_each_pair's_order": {"agree": 1, "disagree": 0}, "mean_difference": -0.43, "mean_absolute_difference_as_percent_of_the_mean_size": 77.1, "mean_absolute_difference_in_changes_between_members_as_percent_of_their_mean_size": 77.1}, "HSE06 against r²SCAN": {"on_each_member's_sign": {"agree": 0, "disagree": 1, "too_close_to_tell": 1}, "on_each_pair's_order": {"agree": 0, "disagree": 1}, "mean_difference": 0.277, "mean_absolute_difference_as_percent_of_the_mean_size": 104.2, "mean_absolute_difference_in_changes_between_members_as_percent_of_their_mean_size": 104.2}, "r²SCAN with spin–orbit coupling against r²SCAN": {"on_each_member's_sign": {"agree": 2, "disagree": 0}, "on_each_pair's_order": {"agree": 1, "disagree": 0}, "mean_difference": -0.496, "mean_absolute_difference_as_percent_of_the_mean_size": 73.6, "mean_absolute_difference_in_changes_between_members_as_percent_of_their_mean_size": 58.3}}}, {"quantity": "the mean weak-field Hall coefficient at 295 K, for equal relaxation times, in 1e-10 m³/C", "methods_and_checks": ["Plane-wave PAW DFT, on perfect crystals at zero pressure, some of which may really be disordered, or stable only at another pressure or temperature. The main method is r²SCAN. Every method takes the main one's 0 K lattice. The transport is semiclassical, and the scattering isn't calculated: all states are assumed to have equal times. The mean is a third of the Hall tensor's trace, and is negative for electrons. Our Hall coefficients missed their lab check, which was fixed beforehand for equal paths. In 15 nonmagnetic compounds at room temperature, two of them silicides and none an aluminide, the main method's differed from the measured ones by a median 59%, with one sign wrong, and 5 of 14 elements' signs were wrong too. For equal times the compounds' differed by 57%, with no sign wrong. With the phonons' own scattering they differed by 39%, with no sign wrong, in the 14 that gave a value. Most of the measurements are of films or were read off figures, and three doubtful ones were left out. Other studies of three of our worst misses, which we looked for only afterwards, differ from those used by up to tenfold and lie nearer to ours, so these figures may overstate our errors up to twofold."], "members": [{"member": "IrGa2 (Cmcm)", "note": "In HSE06 the program warned of a possible lower state, with a gap or unpaired spins, though true metals can get that warning too. None was searched for. The mean Hall coefficient's sign depends on the scattering: r²SCAN's for equal paths is the opposite of that for equal times, and so may be wrong. In r²SCAN its ρλ differs 6.4-fold between directions, so a polycrystal's Hall coefficient can lie far from this mean.", "r²SCAN": -0.274, "PBEsol": -0.143, "LAK": -0.245, "HSE06": -0.56, "r²SCAN with spin–orbit coupling": -0.511}, {"member": "IrGa (Pm-3m)", "note": "The mean Hall coefficient's sign depends on the scattering: r²SCAN's for equal paths is the opposite of that for equal times and the phonons' own scattering in r²SCAN, PBEsol and RPBE, and so may be wrong. In r²SCAN its bands' parts of the mean Hall coefficient for equal paths nearly cancel, so unequal scattering could change even its sign.", "r²SCAN": 2.26, "PBEsol": 0.81, "LAK": 1.64, "HSE06": 3.54, "r²SCAN with spin–orbit coupling": 1.32}], "agreement": {"margin": 0.05, "all methods": {"on_each_member's_sign": {"agree": 2, "disagree": 0}, "on_each_pair's_order": {"agree": 1, "disagree": 0}}, "PBEsol against r²SCAN": {"on_each_member's_sign": {"agree": 2, "disagree": 0}, "on_each_pair's_order": {"agree": 1, "disagree": 0}, "mean_difference": -0.659, "mean_absolute_difference_as_percent_of_the_mean_size": 62.4, "mean_absolute_difference_in_changes_between_members_as_percent_of_their_mean_size": 62.4}, "LAK against r²SCAN": {"on_each_member's_sign": {"agree": 2, "disagree": 0}, "on_each_pair's_order": {"agree": 1, "disagree": 0}, "mean_difference": -0.295, "mean_absolute_difference_as_percent_of_the_mean_size": 25.6, "mean_absolute_difference_in_changes_between_members_as_percent_of_their_mean_size": 25.6}, "HSE06 against r²SCAN": {"on_each_member's_sign": {"agree": 2, "disagree": 0}, "on_each_pair's_order": {"agree": 1, "disagree": 0}, "mean_difference": 0.497, "mean_absolute_difference_as_percent_of_the_mean_size": 61.8, "mean_absolute_difference_in_changes_between_members_as_percent_of_their_mean_size": 61.8}, "r²SCAN with spin–orbit coupling against r²SCAN": {"on_each_member's_sign": {"agree": 2, "disagree": 0}, "on_each_pair's_order": {"agree": 1, "disagree": 0}, "mean_difference": -0.588, "mean_absolute_difference_as_percent_of_the_mean_size": 46.4, "mean_absolute_difference_in_changes_between_members_as_percent_of_their_mean_size": 27.7}}}, {"quantity": "the transverse magnetoresistance at 295 K, in 10 T and for a path of 10 nm, in %", "methods_and_checks": ["Plane-wave PAW DFT, on perfect crystals at zero pressure, some of which may really be disordered, or stable only at another pressure or temperature. The main method is r²SCAN. Every method takes the main one's 0 K lattice. The transport is semiclassical, and the scattering isn't calculated: all states are assumed to have equal paths. It's a mean over three axes at right angles, and has no lab check."], "members": [{"member": "IrGa2 (Cmcm)", "note": "In HSE06 the program warned of a possible lower state, with a gap or unpaired spins, though true metals can get that warning too. None was searched for.", "r²SCAN": 0.59, "PBEsol": 0.66, "LAK": 0.54, "HSE06": 0.62, "r²SCAN with spin–orbit coupling": 1.6}, {"member": "IrGa (Pm-3m)", "r²SCAN": 1.7, "PBEsol": 2.3, "LAK": 1.3, "HSE06": 1.5, "r²SCAN with spin–orbit coupling": 1.5}], "agreement": {"margin": 0.01, "all methods": {"on_each_member's_sign": {"agree": 2, "disagree": 0}, "on_each_pair's_order": {"agree": 0, "disagree": 1}}, "PBEsol against r²SCAN": {"on_each_member's_sign": {"agree": 2, "disagree": 0}, "on_each_pair's_order": {"agree": 1, "disagree": 0}, "mean_difference": 0.335, "mean_absolute_difference_as_percent_of_the_mean_size": 29.3, "mean_absolute_difference_in_changes_between_members_as_percent_of_their_mean_size": 47.7}, "LAK against r²SCAN": {"on_each_member's_sign": {"agree": 2, "disagree": 0}, "on_each_pair's_order": {"agree": 1, "disagree": 0}, "mean_difference": -0.225, "mean_absolute_difference_as_percent_of_the_mean_size": 19.7, "mean_absolute_difference_in_changes_between_members_as_percent_of_their_mean_size": 31.5}, "HSE06 against r²SCAN": {"on_each_member's_sign": {"agree": 2, "disagree": 0}, "on_each_pair's_order": {"agree": 1, "disagree": 0}, "mean_difference": -0.085, "mean_absolute_difference_as_percent_of_the_mean_size": 10.0, "mean_absolute_difference_in_changes_between_members_as_percent_of_their_mean_size": 20.7}, "r²SCAN with spin–orbit coupling against r²SCAN": {"on_each_member's_sign": {"agree": 2, "disagree": 0}, "on_each_pair's_order": {"agree": 0, "disagree": 1}, "mean_difference": 0.405, "mean_absolute_difference_as_percent_of_the_mean_size": 52.8, "mean_absolute_difference_in_changes_between_members_as_percent_of_their_mean_size": 109.0}}}]}